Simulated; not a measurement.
{"formula": "Fe(OH)Cl", "space_group": "P2_1/c", "property": "effective masses", "method": {"name": "r²SCAN+U+rVV10 without spin–orbit coupling or phonons, as the bare bands' conductivity masses, averaged over each edge's carriers at 300 K", "program": "The DFT code and BoltzTraP2 26.3.1"}, "notes": ["The layers lie in the bc plane.", "A carrier's mass is the harmonic mean over directions.", "The distance to the next band is the least at one k-point, among the states within 0.1 eV of the edge.", "The moments are held in their order, which a real crystal may have lost at 300 K. Another order, even of nearly the same energy, can halve or double a heavy mass.", "Values are capped at 50 mₑ. A heavier mass is only rough, and the interpolation's noise can make it far too light.", "These masses can depend strongly on the U, and with the same U two codes differed by a quarter in one of our tests. Real carriers in such a crystal may hop as small polarons, which are left out.", "The remaining notes are on the crystal's structure and ground state.", "In our tests on oxides, the gap in r²SCAN with a U missed measured ones by 0.5 eV on average, and was about as often too wide as too narrow.", "r²SCAN+U+rVV10 can choose the wrong magnetic order, or give one to a crystal that really has none."], "caution": "Some of these results are doubtful; see the notes after them.", "structure": {"cell": {"a": 5.971, "b": 6.638, "c": 5.911, "beta": 109.81}, "sites": [["Fe", "4e", 0.0116, 0.1302, 0.2343], ["O", "4e", 0.146, 0.6349, 0.654], ["H", "4e", 0.3192, 0.6388, 0.7119], ["Cl", "4e", 0.2877, 0.1029, 0.673]], "relaxed_in": "r²SCAN+U+rVV10 (U = 2.5 eV on Fe)", "starting_structure": "a guess, made by putting other elements into another crystal's structure, and relaxing or resizing it with learned potentials"}, "values": {"electron_mass_mₑ": 24, "electron_masses_by_direction_mₑ": {"at 3° from c": 15, "along b": 22, "at 3° from the normal to the bc plane": "over 50"}, "electron_mass_within_layers_mₑ": 18, "electron_density_of_states_mass_mₑ": 16, "effective_density_of_conduction_states_at_300_K_per_cm3": 1.6e+21, "distance_to_the_next_conduction_band_of_its_spin_eV": 0.0, "hole_mass_mₑ": 41, "hole_masses_by_direction_mₑ": {"at 2° from c": 18, "at 2° from the normal to the bc plane": "over 50", "along b": "over 50"}, "hole_mass_within_layers_mₑ": 31, "hole_density_of_states_mass_mₑ": 20, "effective_density_of_valence_states_at_300_K_per_cm3": 2.2e+21, "distance_to_the_next_valence_band_of_its_spin_eV": 0.0}, "ground_state": {"method": "r²SCAN+U+rVV10", "program": "dft", "energy_above_hull_meV_per_atom": 0, "magnetic_order": "antiferromagnetic"}, "notes_on_the_results": {"notes": ["Electrons: 14.6 mₑ at 3° from c, 21.6 along b and 88 at 3° from the normal to the bc plane, with a harmonic mean of 23.8. Within the layers the mass runs from 14.7 mₑ along c to 21.6 along b, with a harmonic mean of 17.5. Their density-of-states mass, with all bands and valleys, is 16.0 mₑ. At the edge's own wavevector, the next band of its spin lies 0.03 eV higher. Among the states within 0.1 eV of the edge, that vertical distance falls to zero.", "Holes: 18.2 mₑ at 2° from c, 100 at 2° from the normal to the bc plane and 110 along b, with a harmonic mean of 40.6. Within the layers the mass runs from 18.2 mₑ along c to 110 along b, with a harmonic mean of 31.1, or 26.7 with the heavier counted as 50. Their density-of-states mass, with all bands and valleys, is 19.9 mₑ. At the edge's own wavevector, the next band of its spin lies 0.03 eV lower. Among the states within 0.1 eV of the edge, that vertical distance falls to zero.", "The magnetic cell is twice as large as the crystal's primitive cell. That folds the bands, so the next band can be the same one, brought from another wavevector."], "on_the_method": {"known_error": "We have no test on magnets or on bands as narrow as its electrons' and holes', whose masses depend strongly on the functional and the U, and whose real carriers often hop as small polarons."}}, "run_times": {"this_property": ["r²SCAN+U+rVV10 single point with band energies, 5 runs (32 atoms, 112 k-points, spin-polarised): from 30 s (bands at 6 k-points) to 3.2 min (bands at 320 k-points) on 16 vCPUs (Intel Xeon), summing to 8.3 min.", "BoltzTraP2, band interpolation and Boltzmann transport (32 atoms, 28 bands, 164 irreducible k-points): 6 s on 4 vCPUs (AMD EPYC).", "Together these used 2.2 vCPU-hours."]}}